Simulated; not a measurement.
{"formula": "CaTiSb", "space_group": "P4/nmm", "property": "relaxed structure and formation energy", "method": {"name": "r²SCAN", "program": "dft", "known_error": "On compounds other than oxides and halides in our tests, it missed measured formation enthalpies by 0.06 eV per atom and volumes by 1.6% on average. Its competing phases and elements may have used any of our builds. Put on one zero, their energies agreed within 0.13 meV per atom in nine of ten, but about one magnetic run in fifty ended in another state."}, "notes": ["A learned potential took the relaxation's first steps, and DFT finished it. No distortion of lower symmetry was looked for, except any that an order of spins or orbitals brings, so the crystal may be unstable against one.", "The values with spin–orbit coupling rest on a further run, with no atom moved and the spins started along c. All the others leave it out.", "The hull is built from a list of measured and predicted phases of these elements, in the same method. Most of those were relaxed by a learned potential and then loosely by DFT, which in a few left the potential's cell as it was.", "In our tests the cohesive energies of 22 transition metals missed by 0.4 eV per atom on average, and a compound carries its elements' errors in proportion.", "Our list of phases has no other structure of this formula, so none was compared.", "r²SCAN can give a metal moments that are too large, or that the real one lacks, and can choose the wrong order."], "caution": "Some of these results are doubtful; see the notes after them.", "structure": {"origin_choice": 2, "cell": {"a": 4.3, "c": 8.066}, "sites": [["Ca", "2c", 0.25, 0.25, 0.3402], ["Ti", "2a", 0.75, 0.25, 0], ["Sb", "2c", 0.25, 0.25, 0.7573]], "relaxed_in": "r²SCAN", "before_relaxation": {"source": "a calculated one from the Alexandria database", "space_group": "P4/nmm", "origin_choice": 2, "cell": {"a": 4.273, "c": 8.102}, "sites": [["Ca", "2c", 0.25, 0.25, 0.3406], ["Ti", "2a", 0.75, 0.25, 0], ["Sb", "2c", 0.25, 0.25, 0.7601]]}}, "values": {"formation_energy_eV_per_atom": -0.811, "energy_above_hull_meV_per_atom": 63, "cohesive_energy_eV_per_atom": 3.92, "band_gap_eV": 0.0, "states_at_fermi_level_per_eV_per_atom": 0.15, "unenhanced_sommerfeld_coefficient_mJ_per_K2_per_mol_of_atoms": 0.36, "density_g_per_cm3": 4.67, "volume_Å3_per_atom": 24.85, "magnetic_order": "antiferromagnetic", "kind_of_order_is_decided_in_this_method": true, "net_moment_μB_per_formula_unit": 0.0, "formation_energy_with_spin_orbit_eV_per_atom": -0.81, "band_gap_with_spin_orbit_eV": 0.0, "states_at_fermi_level_with_spin_orbit_per_eV_per_atom": 0.15, "dimensions_of_bonding": 3, "is_polar": false, "nearest_neighbours_Å": {"Ti–Sb": 2.91, "Ca–Sb": 3.14}, "neighbours": {"Ca": "5 Sb (4 at 3.14 and 1 at 3.36 Å), 4 Ti at 3.49 Å and 4 Ca at 3.99 Å", "Ti": "4 Sb at 2.91 Å, 4 Ti at 3.04 Å and 4 Ca at 3.49 Å", "Sb": "4 Ti at 2.91 Å and 5 Ca (4 at 3.14 and 1 at 3.36 Å)"}, "lowest_mixture_of_other_formulas": [{"formula": "Ca3Sb2", "space_group": "Pnma", "share_of_atoms": 0.556, "formation_energy_eV_per_atom": -1.219, "structure_is_by_analogy": true}, {"formula": "Ti3Sb", "space_group": "Pm-3n", "share_of_atoms": 0.444, "formation_energy_eV_per_atom": -0.444, "structure_is_from": "the Materials Project"}], "energy_above_that_mixture_meV_per_atom": 63}, "notes_on_the_results": {"notes": ["The states at the Fermi level are averaged over about 0.1 eV. Its bands overlap so little that this average may be what gives it most of them, so they and the Sommerfeld coefficient are only rough.", "The formation energy is relative to fcc Ca, ω-Ti (lower in r²SCAN than its usual form) and rhombohedral Sb.", "It has no gap, as the valence and conduction bands overlap, by at least 0.19 eV.", "With spin–orbit coupling it has no gap, as the valence and conduction bands overlap by at least 0.19 eV. Without it there is none, as they overlap by at least 0.19 eV. The two overlaps come from different k-points, so a change in them needn't all be the coupling's.", "Its bands, in r²SCAN, touch or overlap only slightly, and that functional can close a real gap."]}, "run_times": {"relaxation_and_ground_state": ["The learned potential PET-MAD, first guess at the structure, which DFT may not use (6 atoms): 17 s on 4 vCPUs (AMD EPYC).", "r²SCAN single point, 10 runs: from 6 s (6 atoms, 294 k-points, light settings) to 22 s (6 atoms, 576 k-points, spin-polarised) on 4 vCPUs (AMD EPYC), summing to 2.1 min.", "r²SCAN single point, 6 runs (12 atoms, spin-polarised): from 5 s (147 k-points, light settings) to 20 s (288 k-points) on 16 vCPUs, summing to 77 s.", "r²SCAN relaxation, 2 runs (spin-polarised, 5 steps): 11 s (6 atoms, 294 k-points) and 14 s (12 atoms, 147 k-points) on 16 vCPUs (AMD EPYC).", "r²SCAN single point with band energies, 3 runs (12 atoms, 288 k-points, spin-polarised): from 17 s (bands at 7 k-points) to 25 s (bands at 143 k-points) on 16 vCPUs, summing to 60 s.", "r²SCAN single point with density of states (12 atoms, 64 k-points, 512-point k-mesh for the density of states, spin-polarised): 31 s on 16 vCPUs (Intel Xeon).", "r²SCAN+SOC single point with density of states (12 atoms, 64 k-points, 512-point k-mesh for the density of states): 53 s on 16 vCPUs (AMD EPYC).", "r²SCAN+SOC single point with band energies (12 atoms, 64 k-points, bands at 12 k-points): 29 s on 16 vCPUs (AMD EPYC).", "Together these used 83 vCPU-minutes."]}}